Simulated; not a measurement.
{"formula": "SrVO3", "space_group": "Pm-3m", "property": "core-level binding energy in X-ray photoemission", "of": {"line": "Sr 3d5/2"}, "method": {"name": "HSE06 without the valence electrons' spin–orbit coupling, with a core electron lifted to the Fermi level on one atom in a supercell of 40 atoms, and the valence electrons relaxed (ΔSCF)", "program": "dft", "known_error": "In our tests without moments, this calculation in HSE06 put 15 measured lines of elements past Ti too low by 0.4 to 2.8 eV, so only differences between one element's crystals should be set against measurements."}, "notes": ["The spins were started in the crystal's ferromagnetic order, but without its U.", "The energies are the calculation's own, with no measured line to set their scale. In the supercell, the DFT code's search for a lower state of the electrons was off. Satellites, vibrations and surfaces are left out.", "The remaining notes are on the crystal's structure and ground state.", "A real form can lie above another if it is made at high pressure or temperature. DFT can also misrank two forms, as r²SCAN puts rutile above anatase, and hcp Co above bcc.", "r²SCAN+U can choose the wrong magnetic order, or give one to a crystal that really has none.", "A U can give moments to a compound with one d electron that really has none, as it does the metal SrVO₃, and VO₂, whose ions really pair."], "caution": "Some of these results are doubtful; see the notes after them.", "values": {"binding_energy_from_the_fermi_level_eV": null, "counted_from": "the Fermi level"}, "structure": {"cell": {"a": 3.844}, "sites": [["Sr", "1a", 0, 0, 0], ["V", "1b", 0.5, 0.5, 0.5], ["O", "3c", 0, 0.5, 0.5]], "relaxed_in": "r²SCAN+U (U = 1 eV on V)", "starting_structure": "a measured one from the Crystallography Open Database"}, "ground_state": {"method": "r²SCAN+U", "program": "dft", "energy_above_hull_meV_per_atom": 12, "magnetic_order": "ferromagnetic"}, "notes_on_the_results": {"notes": ["A magnetic oxide or halide that has no gap here may be a false metal, whose orbitals can rearrange throughout the supercell once the hole lowers the symmetry, and so make the hole too cheap. A check of that in a cell of another size gave no result, so these numbers aren't counted as this crystal's values.", "These are the figures that aren't counted. Sr 131.19 eV.", "The remaining notes are on the crystal's structure and ground state.", "The crystal lies 12 meV per atom above another structure of this formula, one built by analogy with a form of CaVO₃, in space group Cmmm.", "The V ions lie on a symmetry axis and, by a rough count from the net moment, may have their d level partly filled, and no run started from a Jahn–Teller distortion that alternates from ion to ion. So r²SCAN+U could have missed a gap that needs such a distortion, or an order of the orbitals or charges.", "The crystal comes out as a metal with its U, which suits insulators: a U favours moments, and an order of charges or orbitals that would open a gap can be missed."]}, "run_times": {"this_property": ["HSE06 single point (5 atoms, 432 k-points, spin-polarised): 66 s on 16 vCPUs (AMD EPYC).", "HSE06 ΔSCF core-level binding energy from a ground state and a core-hole run (40 atoms, 54 k-points, spin-polarised): 31 min on 16 vCPUs (AMD EPYC).", "r²SCAN+U single point (5 atoms, 432 k-points, spin-polarised): 5 s on 4 vCPUs (AMD EPYC).", "r²SCAN single point (5 atoms, 432 k-points, spin-polarised): 6 s on 4 vCPUs (AMD EPYC).", "r²SCAN ΔSCF core-level binding energy from a ground state and a core-hole run (40 atoms, 54 k-points, spin-polarised): 51 s on 16 vCPUs (AMD EPYC).", "HSE06 ΔSCF core-level binding energy from a ground state and a core-hole run, with its SCF unconverged (20 atoms, 5×5×5 k-mesh, spin-polarised): 3.5 min on 16 vCPUs (AMD EPYC).", "Together these used 9.8 vCPU-hours."]}}